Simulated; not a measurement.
{"fragment": "AlHI", "formula": "AlHI", "face": "θ-CuAl₂(001)", "about": "Part of a network of reactions for the thermal atomic layer deposition of CuAl2 on itself. The slab was cut from the crystal at rev-vdW-DF2's lattice (a = 6.044, c = 4.870 Å), and is 7.1 Å thick, with its lowest 55% of atoms held and Al outermost. In rev-vdW-DF2 it had the lowest surface energy of 29 endings of 9 low-index faces that aren't polar, each in its smallest cell, at chemical potentials midway between those of the film's equilibria with its two neighbouring solids. In rev-vdW-DF2's tests of this slab with Cl, CO and an adatom, a finer k-mesh than the energies' moved an energy of adsorption by up to 0.07 eV (5.8%), a wider cell (where the site was the same) by 0.02 eV (1.8%), and more held layers by 0.10 eV (8.0%), where the percentages are of those energies' mean size. The film is taken to be this form of the crystal, though it may grow in another, or be amorphous.", "method": "Plane-wave PAW DFT. rev-vdW-DF2 made the structures and vibrations, from starts that learned potentials proposed, and r²SCAN+rVV10, optB88-vdW and RPBE are single points on those structures. optB88-vdW is close kin to rev-vdW-DF2, so their agreement shows little, and RPBE has no dispersion, so it binds large fragments too weakly. A star marks what is adsorbed. Each fragment is alone in its cell on a clean face, where a film that grows is crowded and rough. Energies are electronic, with no zero-point energy unless they say so. The slab is Al64Cu24, with its lowest 48 atoms held, in a cell of 1.46 nm² by 25 Å, with a dipole correction. Its k-mesh is 3×3 for structures and 3×3 for energies, which are extrapolated from a Gaussian smearing of 0.2 eV. Each energy had a search for lower electronic states. rev-vdW-DF2's also tested for a magnet, and the other methods have spin only where it found one. Free molecules and solids were relaxed in rev-vdW-DF2 too, in cells and meshes of their own, and each method has one cutoff for them and the slab. Atoms count as bonded within 1.22 times the sum of their covalent radii plus 0.1 Å, and hollows of different stacking aren't told apart. Wavenumbers are with the slab held still, so by the reduced mass the stretch of a bond to one of its atoms is too low, by up to about half where that atom is much the lighter.", "search": "The learned potential PET-MAD relaxed 40 starts, which were made by docking it at random sites. It then tried 16 changes to the lowest. Another learned potential relaxed 96 more starts. DFT relaxed 5 of the proposed structures.", "known_errors": ["Against 9 binding energies of H, O and small molecules on Ru, Rh and Ir, derived from measurements, the mean absolute error was 0.33 eV (29% of the mean size) in rev-vdW-DF2, 0.49 (43%) in r²SCAN+rVV10, 0.33 (29%) in optB88-vdW and 0.29 (25%) in RPBE. In rev-vdW-DF2, all of them were too strong. RPBE's error is mostly that of NH₃ and two alkanes, which it binds too weakly or not at all. In rev-vdW-DF2, 7 differences between them of over 0.2 eV (0.61 on average) were 25% off, and 100% had the right sign. So rev-vdW-DF2 missed our pass mark (0.2 eV and 25%, with differences under 50% off and 85% right in sign). Trends between faces are barely tested. No measured case had a halogen, a precursor or a large ligand, or was on Mo or a compound.", "In all 26 whole reactions that were checked against tabulated enthalpies (of metal halides, carbonyls and RuO₄), all four methods put the way from the gaseous precursor to the film too far uphill, by a mean 1.6 to 1.9 eV a molecule (47% to 57% of the mean size). Their spread doesn't show this error, and how it's shared among the steps is unknown.", "A random 75 early fragments were searched again, about three times as hard and from another seed. In rev-vdW-DF2 that found a state over 0.1 eV lower (3% of a mean formation energy) in 6 of them, by at most 0.8 eV. The larger ones among them had had about 50 to 65 starts on PET-MAD, where later ones have 112."], "first_starts_that_became_something_else_on_PET-MAD": {"AlH* + I*": 2, "AlI* + H*": 1}, "formation_energy_eV": {"reaction": "Al(solid) + HI(g) → AlHI*", "rev-vdW-DF2": -1.72, "r²SCAN+rVV10": -1.77, "optB88-vdW": -1.86, "RPBE": -1.28, "range": "0.58 eV, 35% of their mean size (0.14 eV without RPBE)", "signs": "agree"}, "in_rev-vdW-DF2": {"bonded": "Al to 4 Al and 1 Cu; H to 1 Al; I to 1 Al", "bonds_to_the_slab_Å": {"Al1–Cu(s)": [2.57], "Al1–Al(s)": [2.61, 2.78, 2.79, 3.01], "H2–Al(s)": [1.75], "I3–Al(s)": [2.82]}, "own_bonds_Å": {"Al1–H2": 1.78, "Al1–I3": 2.77}, "bader_charge_e": -0.64, "bader_charges_e": {"Al1": 0.9, "H2": -0.83, "I3": -0.71}, "work_function_eV": {"clean": 4.06, "with_it": 4.26}, "d_band_centre_of_the_bonded_atoms_when_clean_eV": -3.8, "largest_move_of_a_slab_atom_Å": 0.24, "wavenumbers_cm-1": "29 47 86 162 181 265 615 1125 1201", "poses_and_their_eV_above_it_on_the_structures_mesh": [["Al to 4 Al and 1 Cu; H to 1 Al; I to 1 Al", 0.0], ["Al to 3 Al; H to 1 Al", 0.03], ["Al to 2 Al; I to 1 Al", 0.07]], "structure_Å": "Al1 0.00 0.00 1.61; H2 -1.54 0.88 1.73; I3 -1.33 -2.01 2.98; Cu(s) -0.17 -0.32 -0.94; Al(s) 0.97 1.92 0.13; Al(s) 1.94 -1.36 0.15; Al(s) -2.26 0.72 0.15; Al(s) -1.14 -2.39 0.19"}, "run_times": ["a search for a fragment's poses with the learned potential PET-MAD (91 atoms): 178 s on 16 vCPUs (AMD EPYC).", "relaxations with a learned potential, and not DFT (91 atoms): 7 s on one shared H100.", "rev-vdW-DF2 relaxation of a slab, 6 runs (88 to 91 atoms): 45 to 288 s each on 16 vCPUs (AMD EPYC).", "rev-vdW-DF2 single point on a slab, with a search for lower electronic states, 4 runs (88 to 91 atoms): 29 to 349 s each on 16 vCPUs (AMD EPYC).", "r²SCAN+rVV10 single point on a slab, with a search for lower electronic states, 2 runs (88 to 91 atoms): 112 to 168 s each on 16 vCPUs (AMD EPYC).", "optB88-vdW single point on a slab, with a search for lower electronic states, 2 runs (88 to 91 atoms): 32 to 40 s each on 16 vCPUs (AMD EPYC).", "RPBE single point on a slab, with a search for lower electronic states, 2 runs (88 to 91 atoms): 34 to 64 s each on 16 vCPUs (AMD EPYC).", "rev-vdW-DF2 force constants of an adsorbate by finite differences in the DFT code (91 atoms): 305 s on 16 vCPUs (AMD EPYC)."]}